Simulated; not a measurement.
{"formula": "Nb5Cr4Al", "space_group": "P4/mmm", "property": "electric field gradients and quadrupole couplings", "method": {"name": "r²SCAN", "program": "dft", "known_error": "In our tests on 74 crystals, none a known magnet or with a U, 83 quadrupole couplings lay typically 10% from the measured ones, but small ones can be far off, and in four salts with nearly degenerate d orbitals Fe's Mössbauer splittings were mostly 1.6 to 3 times too large."}, "notes": ["The gradients are for atoms at rest. Vzz is the tensor's principal value of largest size. A coupling is the size of eQVzz/h, for the isotope's tabulated quadrupole moment Q (Stone, IAEA, INDC(NDS)-0833, 2021). A site's number counts its element's sites in the structure's order.", "The gradients are those of the magnetic state, whose order, uneven filling of the orbitals or slight distortion can give a site a gradient or an asymmetry that the structure's symmetry forbids. Where it makes a site's atoms differ, the largest is given. An NQR line leaves out the hyperfine field of that order, which would split it.", "The remaining notes are on the crystal's structure and ground state.", "r²SCAN puts the magnetic metals Cr, Fe and Co too low in energy beside many of their compounds, so one that has been made can seem unstable, most of all where that element is among its competing phases.", "r²SCAN can give a metal moments that are too large, or that the real one lacks, and can choose the wrong order."], "caution": "The crystal's structure or ground state is in some doubt; see the notes after the results.", "structure": {"cell": {"a": 3.133, "c": 15.552}, "sites": [["Nb", "1a", 0, 0, 0], ["Nb", "2g", 0, 0, 0.1989], ["Nb", "2g", 0, 0, 0.3904], ["Cr", "2h", 0.5, 0.5, 0.0984], ["Cr", "2h", 0.5, 0.5, 0.2998], ["Al", "1d", 0.5, 0.5, 0.5]], "relaxed_in": "r²SCAN", "starting_structure": "a guess, made by putting other elements into a known structure and scaling its cell"}, "values": {"sites": {"Nb1": {"Vzz_1e21_V_per_m2": 0.04, "asymmetry": 0.0, "isotope": "93Nb", "quadrupole_coupling_size_MHz": 0.343, "highest_NQR_line_MHz": 0.057}, "Nb2": {"Vzz_1e21_V_per_m2": -1.37, "asymmetry": 0.0, "isotope": "93Nb", "quadrupole_coupling_size_MHz": 10.6, "highest_NQR_line_MHz": 1.77}, "Nb3": {"Vzz_1e21_V_per_m2": 2.13, "asymmetry": 0.0, "isotope": "93Nb", "quadrupole_coupling_size_MHz": 16.5, "highest_NQR_line_MHz": 2.75}, "Cr1": {"Vzz_1e21_V_per_m2": -0.65, "asymmetry": 0.0, "isotope": "53Cr", "quadrupole_coupling_size_MHz": 2.37, "highest_NQR_line_MHz": 1.18}, "Cr2": {"Vzz_1e21_V_per_m2": 0.98, "asymmetry": 0.0, "isotope": "53Cr", "quadrupole_coupling_size_MHz": 3.55, "highest_NQR_line_MHz": 1.78}, "Al": {"Vzz_1e21_V_per_m2": -0.53, "asymmetry": 0.0, "Vzz_axis": "along c (towards a neighbouring Cr)", "isotope": "27Al", "quadrupole_coupling_size_MHz": 1.89, "highest_NQR_line_MHz": 0.568}}}, "ground_state": {"method": "r²SCAN", "program": "dft", "energy_above_hull_meV_per_atom": 192, "magnetic_order": "antiferromagnetic", "kind_of_order_is_decided_in_this_method": false}, "notes_on_the_results": {"notes": ["By Löwdin's projections, Al's p orbital along the axis of Vzz holds 0.85 electrons, and the two across it 0.79 each on average. These counts move charge from anions to cations, so they compare only between sites with like neighbours, and to about 0.03 electron. In our tests an imbalance of under 0.2 electron followed the gradient poorly.", "At Nb1, Nb2, Nb3, Cr1 and Cr2, a coarser mesh of k-points may change the gradient by up to a quarter, or by 0.04 × 10²¹ V/m² where it is small.", "The remaining notes are on the crystal's structure and ground state.", "The magnetic order is undecided, since the lowest states are too close to rank with confidence."]}, "run_times": {"this_property": ["r²SCAN single point with electric field gradients, 2 runs (20 atoms, spin-polarised): 61 s (288 k-points) and 79 s (648 k-points) on 16 vCPUs (AMD EPYC).", "r²SCAN single point (20 atoms, 288 k-points, spin-polarised): 46 s on 16 vCPUs (AMD EPYC).", "Together these used 50 vCPU-minutes."]}}